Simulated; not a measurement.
{"formula": "C15H12BrClN2O3", "space_group": "Cc", "property": "Bader charges", "method": {"name": "r²SCAN+rVV10, with Bader's analysis of the density", "program": "our DFT code", "known_error": "In our tests on over 100 crystals, our DFT code's and VASP's mean charges of an element differed by 0.01 e in the median, and by about 0.3 e at most, in perchlorates, where our DFT code's match a calculation with all the electrons."}, "notes": ["Sites are numbered by element in the order of the structure's list, and are given only where an element's atoms differ by 0.05 e or more.", "A Bader charge is not an oxidation state: in a salt it's usually smaller, and in an alloy it also counts how the atoms share the space.", "Our own script averages the atoms' charges, and gives any maximum of the density on a bond between two like atoms of a non-metal or metalloid to those atoms.", "The remaining notes are on the crystal's structure and ground state.", "In a crystal of molecules, the gap in r²SCAN+rVV10 was typically 35 to 45% narrower than by G₀W₀ in our tests."], "values": {"mean_charges_e": {"C": 0.25, "H": 0.16, "O": -1.21, "N": -0.84, "Br": -0.06, "Cl": -0.26}, "charges_of_unlike_sites_e": {"C1": -0.03, "C2": -0.02, "C3": 0.43, "C4": 0.05, "C5": -0.08, "C6": 0.06, "C7": 0.66, "C8": 0.01, "C9": 0.01, "C10": 0.64, "C11": 1.47, "C12": -0.03, "C13": -0.01, "C14": -0.01, "C15": 0.52, "H1": 0.05, "H2": 0.08, "H3": 0.06, "H4": 0.08, "H5": 0.09, "H6": 0.64, "H7": 0.13, "H8": 0.12, "H9": 0.08, "H10": 0.5, "H11": 0.04, "H12": 0.04, "O1": -1.21, "O2": -1.24, "O3": -1.17}, "mean_basin_volumes_Å3": {"C": 9.6, "H": 5.8, "O": 15.2, "N": 13.0, "Br": 34.2, "Cl": 31.2}}, "structure": {"cell": {"a": 10.372, "b": 12.774, "c": 10.767, "beta": 94.54}, "sites": [["C", "4a", 0, 0.0215, 0], ["C", "4a", 0.0078, 0.1053, 0.0822], ["C", "4a", 0.0255, 0.2762, 0.2443], ["C", "4a", 0.1532, 0.358, 0.8009], ["C", "4a", 0.1624, 0.2692, 0.7284], ["C", "4a", 0.1955, 0.353, 0.9268], ["C", "4a", 0.2139, 0.1752, 0.7769], ["C", "4a", 0.2476, 0.2622, 0.9789], ["C", "4a", 0.257, 0.1725, 0.9052], ["C", "4a", 0.3059, 0.0767, 0.9627], ["C", "4a", 0.359, 0.1813, 0.3655], ["C", "4a", 0.4006, 0.3681, 0.3403], ["C", "4a", 0.4059, 0.2819, 0.4208], ["C", "4a", 0.4454, 0.4656, 0.3789], ["C", "4a", 0.4593, 0.297, 0.5444], ["H", "4a", 0.02, 0.3534, 0.2867], ["H", "4a", 0.0382, 0.0536, 0.5319], ["H", "4a", 0.0551, 0.0948, 0.1745], ["H", "4a", 0.1264, 0.2529, 0.2406], ["H", "4a", 0.1108, 0.429, 0.761], ["H", "4a", 0.2562, 0.0325, 0.7588], ["H", "4a", 0.2793, 0.2575, 0.0771], ["H", "4a", 0.3327, 0.0765, 0.0629], ["H", "4a", 0.3605, 0.3559, 0.2455], ["H", "4a", 0.3765, 0.1046, 0.5365], ["H", "4a", 0.437, 0.469, 0.8149], ["H", "4a", 0.4742, 0.2806, 0.7984], ["O", "4a", 0.2202, 0.0915, 0.7033], ["O", "4a", 0.3257, 0.1724, 0.2535], ["O", "4a", 0.4633, 0.2132, 0.6219], ["N", "4a", 0.3128, 0.0053, 0.3934], ["N", "4a", 0.3537, 0.0968, 0.4432], ["Br", "4a", 0.0955, 0.2719, 0.56], ["Cl", "4a", 0.1757, 0.4624, 0.0191]], "relaxed_in": "r²SCAN+rVV10", "starting_structure": "a measured one from the Crystallography Open Database"}, "ground_state": {"method": "r²SCAN+rVV10", "program": "our DFT code", "energy_above_hull_meV_per_atom": 323, "magnetic_order": "none"}, "notes_on_the_results": {"notes": ["The remaining notes are on the crystal's structure and ground state.", "Its volume ends 7% smaller than in the measured structure from which it began. The calculation leaves out thermal and zero-point expansion."]}, "run_times": {"this_property": ["Our DFT code, r²SCAN+rVV10 single point with Bader charges (68 atoms, 63 k-points): 41 s on 16 vCPUs (AMD EPYC)."]}}